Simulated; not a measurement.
{"formula": "Ba2PdTaO6", "space_group": "Fm-3m", "property": "relaxed structure and formation energy", "method": {"name": "r²SCAN", "program": "dft", "known_error": "On oxides and halides in our tests, it missed measured formation enthalpies by 0.07 eV per atom and volumes by 1% on average. Its competing phases and elements may have used any of our builds. Put on one zero, their energies agreed within 0.13 meV per atom in nine of ten, but about one magnetic run in fifty ended in another state."}, "notes": ["A learned potential took the relaxation's first steps, and DFT finished it. No distortion of lower symmetry was looked for, except any that an order of spins or orbitals brings, so the crystal may be unstable against one.", "The values with spin–orbit coupling rest on a further run, with no atom moved and the spins started along c. All the others leave it out.", "The hull is built from a list of measured and predicted phases of these elements, in the same method. Most of those were relaxed by a learned potential and then loosely by DFT, which in a few left the potential's cell as it was.", "In our tests the cohesive energies of 22 transition metals missed by 0.4 eV per atom on average, and a compound carries its elements' errors in proportion.", "The states at the Fermi level are averaged over about 0.1 eV.", "The formation energy is relative to bcc Ba, fcc Pd (ferromagnetic in r²SCAN, unlike the real metal; the moments lower that metal by about 10 meV per Pd atom), bcc Ta and O₂ molecules.", "Our list of phases has no other structure of this formula, so none was compared.", "Without a U, r²SCAN can turn an insulating oxide or halide with moments into a metal.", "r²SCAN can give a metal moments that are too large, or that the real one lacks, and can choose the wrong order."], "caution": "Some of these results are doubtful; see the notes after them.", "values": {"formation_energy_eV_per_atom": -2.573, "energy_above_hull_meV_per_atom": 46, "cohesive_energy_eV_per_atom": 5.89, "band_gap_eV": 0.0, "states_at_fermi_level_per_eV_per_atom": 0.13, "unenhanced_sommerfeld_coefficient_mJ_per_K2_per_mol_of_atoms": 0.3, "density_g_per_cm3": 7.95, "volume_Å3_per_atom": 13.75, "magnetic_order": "antiferromagnetic", "kind_of_order_is_decided_in_this_method": false, "net_moment_μB_per_formula_unit": 0.0, "formation_energy_with_spin_orbit_eV_per_atom": -2.574, "band_gap_with_spin_orbit_eV": 0.0, "states_at_fermi_level_with_spin_orbit_per_eV_per_atom": 0.13, "dimensions_of_bonding": 3, "is_polar": false, "nearest_neighbours_Å": {"Ta–O": 1.98, "Pd–O": 2.11, "Ba–O": 2.9}, "neighbours": {"Ba": "12 O at 2.90 Å [BaO₁₂ cuboctahedron]", "Pd": "6 O at 2.11 Å [PdO₆ octahedron]", "Ta": "6 O at 1.98 Å [TaO₆ octahedron]", "O": "1 Ta at 1.98 Å, 1 Pd at 2.11 Å (Ta–O–Pd 180°) and 4 Ba at 2.90 Å"}, "shortest_distances_of_other_pairs_Å": {"Ba–Pd": 3.55, "Ba–Ta": 3.55}, "lowest_mixture_of_other_formulas": [{"formula": "Ba5Ta4O15", "space_group": "P-3m1", "share_of_atoms": 0.6, "formation_energy_eV_per_atom": -3.315, "structure_is_from": "the Materials Project"}, {"formula": "Ba4Pd3O9", "space_group": "P1", "share_of_atoms": 0.2, "formation_energy_eV_per_atom": -1.891, "structure_is_by_analogy": true}, {"formula": "BaPdO3", "space_group": "P6_3cm", "share_of_atoms": 0.125, "formation_energy_eV_per_atom": -1.664, "structure_is_by_analogy": true}, {"formula": "PdO", "space_group": "P4_2/mmc", "share_of_atoms": 0.075, "formation_energy_eV_per_atom": -0.586, "structure_is_from": "the Materials Project"}], "energy_above_that_mixture_meV_per_atom": 46}, "structure": {"cell": {"a": 8.193}, "sites": [["Ba", "8c", 0.25, 0.25, 0.25], ["Pd", "4a", 0, 0, 0], ["Ta", "4b", 0.5, 0.5, 0.5], ["O", "24e", 0.258, 0, 0]], "relaxed_in": "r²SCAN", "before_relaxation": {"source": "a calculated one from the Alexandria database", "space_group": "Fm-3m", "cell": {"a": 8.286}, "sites": [["Ba", "8c", 0.25, 0.25, 0.25], ["Pd", "4a", 0, 0, 0], ["Ta", "4b", 0.5, 0.5, 0.5], ["O", "24e", 0.2586, 0, 0]]}}, "notes_on_the_results": {"notes": ["Through its 12 O, Ba shares faces with 6 Ba, 4 Pd and 4 Ta, and corners with 12 Ba. Through its 6 O, Pd shares faces with 8 Ba, and corners with 6 Ta. Through its 6 O, Ta shares faces with 8 Ba, and corners with 6 Pd.", "The magnetic order is undecided, since the lowest states are too close to rank with confidence.", "The Pd ions lie on a symmetry axis and, by a rough count from the net moment, may have their d level partly filled, and no run started from a Jahn–Teller distortion that alternates from ion to ion. So r²SCAN could have missed a gap that needs such a distortion, or an order of the orbitals or charges.", "Its electrons could fill whole bands, but these overlap the next by at least 1.41 eV."]}, "run_times": {"relaxation_and_ground_state": ["The learned potential PET-MAD, first guess at the structure, which DFT may not use (10 atoms): 18 s on 4 vCPUs (AMD EPYC).", "r²SCAN single point, 10 runs: from 6 s (10 atoms, 4×4×4 k-mesh, spin-polarised) to 19 s (10 atoms, 864 k-points, spin-polarised) on 4 vCPUs (AMD EPYC), summing to 2.0 min.", "r²SCAN single point (20 atoms, 432 k-points, spin-polarised): 16 s on 16 vCPUs (AMD EPYC).", "r²SCAN relaxation (10 atoms, 7×7×7 k-mesh, spin-polarised, 4 steps): 8 s on 16 vCPUs (AMD EPYC).", "r²SCAN single point with band energies (20 atoms, 432 k-points, bands at 90 k-points, spin-polarised): 29 s on 16 vCPUs (AMD EPYC).", "r²SCAN single point with density of states (20 atoms, 64 k-points, 512-point k-mesh for the density of states, spin-polarised): 16 s on 16 vCPUs (AMD EPYC).", "r²SCAN+SOC single point with density of states (20 atoms, 64 k-points, 512-point k-mesh for the density of states): 51 s on 16 vCPUs (AMD EPYC).", "Together these used 41 vCPU-minutes."]}}